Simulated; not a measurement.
{"formula": "La5Ni2", "space_group": "C2/c", "property": "electric field gradients and quadrupole couplings", "method": {"name": "r²SCAN", "program": "our DFT code", "known_error": "In our tests on 74 crystals, 83 quadrupole couplings of various elements lay typically 10% from the measured ones, and within 25% four times in five, though small ones can be far off."}, "notes": ["The gradients are for atoms at rest. Vzz is the tensor's principal value of largest size. A coupling is the size of eQVzz/h, for the isotope's tabulated quadrupole moment Q (Stone, IAEA, INDC(NDS)-0833, 2021). A site's number counts its element's sites in the structure's order.", "The gradient at Ni is less sure than the known error says. In our repeats of gradients over 0.3 × 10²¹ V/m² that passed our other checks, our DFT code's and VASP's sizes differed by over a quarter at 17 of 48 sites of Ni and 12 of 44 of Ir, against 4% of all others."], "caution": "Some of these results are doubtful; see the notes after them.", "values": {"sites": {"La1": {"Vzz_1e21_V_per_m2": -3.55, "asymmetry": 0.81, "Vzz_axis": "at 81° to its shortest bond (to Ni)", "isotope": "139La", "quadrupole_coupling_size_MHz": 17.7, "highest_NQR_line_MHz": 3.52}, "La2": {"Vzz_1e21_V_per_m2": -6.27, "asymmetry": 0.96, "Vzz_axis": "towards a neighbouring Ni", "isotope": "139La", "quadrupole_coupling_size_MHz": 31.2, "highest_NQR_line_MHz": 6.03}, "La3": {"Vzz_1e21_V_per_m2": -6.8, "asymmetry": 0.97, "isotope": "139La", "quadrupole_coupling_size_MHz": 33.9, "highest_NQR_line_MHz": 6.52}, "Ni": {"Vzz_1e21_V_per_m2": 5.84, "asymmetry": 0.56, "isotope": "61Ni", "quadrupole_coupling_size_MHz": 22.9, "highest_NQR_line_MHz": 12.0}}}, "structure": {"cell": {"a": 17.335, "b": 6.719, "c": 7.053, "beta": 95.91}, "sites": [["La", "4e", 0, 0.0673, 0.25], ["La", "8f", 0.0938, 0.3934, 0.9201], ["La", "8f", 0.2132, 0.068, 0.3303], ["Ni", "8f", 0.1067, 0.1988, 0.5775]], "relaxed_in": "r²SCAN", "starting_structure": "a calculated one from the Alexandria database"}, "ground_state": {"method": "r²SCAN", "program": "our DFT code", "energy_above_hull_meV_per_atom": 2, "magnetic_order": "none"}, "notes_on_the_results": {"notes": ["At Ni, a coarser mesh of k-points may change the gradient by up to a quarter, or by 0.04 × 10²¹ V/m² where it is small.", "Where the asymmetry is near 1, Vzz's sign and axis say little."]}, "run_times": {"this_property": ["Our DFT code, r²SCAN single point with electric field gradients, 2 runs (14 atoms): 18 s (240 k-points) and 32 s (480 k-points) on 16 vCPUs (AMD EPYC)."]}}